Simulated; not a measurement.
{"formula": "KCdCl3", "space_group": "Pnma", "property": "orbital make-up of the electronic states", "method": {"name": "r²SCAN+rVV10, with Löwdin's projections of the states", "program": "our DFT code", "known_error": "In our tests on 61 crystals, our DFT code and VASP agreed within 0.05 eV on a centre and 1 point on a share nine times in ten, but another choice of orbitals often changes a share by 10 to 60% of itself, and typically moves a centre by 0.1 eV, or by 0.3 for an early metal's d and 0.7 for a metal's p."}, "notes": ["Our DFT code projects the states on free atoms' orbitals, made orthogonal by Löwdin's method, and our own script averages over energy, so counts and shares are approximate.", "A shell's centre is the mean energy of the middle 80% of its filled states, over all its element's atoms, and its marks are the means around their 10% and 90% points. Its count includes its share of the bonds, so a formally empty shell has one too.", "In our tests against measurement (in arXiv:1505.05245 and arXiv:2007.11150), r²SCAN put the d states of Zn and Cd 1.6 to 3.2 eV too high.", "Energies are from the valence-band top, and states are counted down to −17 eV. A shell may have gaps between its marks, so its centre is a mean and needn't be a level. Weight in a distant band can pull a mark far out, and the centre too.", "The shares of the highest filled and the lowest empty state are means over any states that are degenerate with them. Those within 0.3 eV can differ, since a flatter band nearby can outweigh that state.", "The remaining notes are on the crystal's structure and ground state.", "The gap of a halide in r²SCAN+rVV10 is typically 25 to 35% too narrow, by our tests."], "caution": "Some of these results are doubtful; see the notes after them.", "values": {"filled_shells": {"K 3p": {"electrons_per_atom": 6.0, "centre_eV": -11.21, "lower_mark_eV": -11.3, "upper_mark_eV": -11.1}, "Cd 4d": {"electrons_per_atom": 10.0, "centre_eV": -6.45, "lower_mark_eV": -6.7, "upper_mark_eV": -6.0}, "Cl 3p": {"electrons_per_atom": 5.7, "centre_eV": -1.25, "lower_mark_eV": -3.0, "upper_mark_eV": -0.3}}, "shares_within_0.3_eV_of_the_valence_band_top_percent": {"Cl 3p": 95, "Cd 4d": 4, "the rest": 1}, "shares_within_0.3_eV_of_the_conduction_band_bottom_percent": {"Cl 3p": 15, "the rest": 85}, "shares_of_the_highest_filled_state_percent": {"Cl 3p": 96, "Cd 4d": 3, "the rest": 1}, "shares_of_the_lowest_empty_state_percent": {"Cl 3p": 12, "the rest": 88}}, "structure": {"cell": {"a": 8.687, "b": 3.985, "c": 14.473}, "sites": [["K", "4c", 0.0766, 0.25, 0.1771], ["Cd", "4c", 0.3282, 0.25, 0.9441], ["Cl", "4c", 0.2034, 0.25, 0.7873], ["Cl", "4c", 0.3372, 0.25, 0.5104], ["Cl", "4c", 0.4776, 0.25, 0.1043]], "relaxed_in": "r²SCAN+rVV10", "starting_structure": "a calculated one from the Materials Project"}, "ground_state": {"method": "r²SCAN+rVV10", "program": "our DFT code", "energy_above_hull_meV_per_atom": 0, "magnetic_order": "none"}, "notes_on_the_results": {"notes": ["The highest energy at which K 3p holds most of the states is −11.03 eV, and the next band begins 4.30 eV above that.", "The rest of the states lies in shells that aren't named, such as most elements' outer s, or in no orbital, as between the atoms. At the conduction-band bottom it is so large that the named shells are a poor description. Most metals' empty p shells aren't projected on, so their neighbours' counts and shares take in part of that weight."]}, "run_times": {"this_property": ["Our DFT code, r²SCAN+rVV10 single point with density of states (20 atoms, 63 k-points, 392-point k-mesh for the density of states): 40 s on 16 vCPUs (AMD EPYC)."]}}